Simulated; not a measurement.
{"material": "V(110) on La₂O₃(0001) (A-type sesquioxide structure)", "family": "metal films on oxides and halides", "design": {"metal": "V(110)", "substrate": "La2O3(0001)"}, "interface": "V(110) on La₂O₃(0001) (A-type sesquioxide structure)", "metal_structure": "bcc", "model": "A clean film on a clean face, at 0 K. It is strained to a common cell with at least six of its atoms to a layer, and never to a smaller one or a multiple of that, even where the two lattices match, so it usually meets the face at many different sites. The work of adhesion is the work to part them, or twice the metal's surface energy if that is less. The contact angle follows from it by the Young–Dupré equation.", "method": "r²SCAN+rVV10 with PAW at 450 eV, in the DFT code. The learned potential PET-MAD searched for the face's reconstruction and the film's placing, and DFT relaxed the lowest that it found, with the ceramic's lower half held and the film's outer layers rigid. There is no dipole correction. Each material's crystal and surface energy, and an insulator's band edges, were calculated once beforehand, and aren't among this design's timed runs.", "check_against_measurements": {"summary": "The work of adhesion was compared with published wetting, mostly read at second hand (Harding 1970, Ogino 1973, Li 1992, Gladkikh 2015, and others). Nearly all is of liquid drops, whose works were divided by 0.78, the median ratio of the liquids' measured tensions to the calculated surface energies. On 46 pairs, changes were 0.73 J/m² off, against 0.84 for predicting none, but changes of substrate alone were no better than predicting none, and Fe, Co and Ni on silica came out about 1 J/m² too low. So the least change is supported only for a change of metal. A single contact angle, fitted to all pairs, does better, at 0.60. Pairs that reacted in the laboratory were left out, though some are allowed here, such as Ti on MgO. The angle was not scored, and the height and the barrier are unchecked. Three pairs that were found later, on Y₂O₃ and BaTiO₃, were missed by 0.4 to 0.6 J/m², and leave those figures nearly as they are. Only 16 of the listed crystals were compared, so the rest are unchecked, as are films of Sb, Bi and compounds.", "properties": {"work of adhesion": {"bar": "missed, with an error in a change of 0.73 J/m² where at most 0.45 was allowed, and 73% of signs right where 80% were needed", "least_change_taken_as_resolved": "0.8 J/m²"}}, "failed": {"a work of adhesion's change between two substrates": "an error in a change of 0.68 J/m², against a bar of 0.45 and 0.60 for predicting no change"}}, "warnings": ["A barrier below about 1 eV may be no barrier at all, since r²SCAN's Fermi level stops near its own conduction edge, which lies up to 0.8 eV below HSE06's."], "work_of_adhesion_J_per_m2": 1.99, "work_to_part_J_per_m2": 1.99, "work_to_part_before_sides_relax_J_per_m2": 3.65, "work_to_part_by_PET_MAD_J_per_m2": 1.93, "given_back_as_sides_relax_J_per_m2": {"film": 0.22, "ceramic": 1.45}, "contact_angle_degrees": 109, "metal_surface_energy_J_per_m2": 2.92, "ceramic_surface_energy_mean_of_both_faces_J_per_m2": 0.98, "first_layer_above_highest_ceramic_atom_angstrom": 1.17, "first_layer_to_nearest_ceramic_atom": {"V–O": {"least_angstrom": 1.98, "mean_angstrom": 2.07, "film_atoms": 13, "film_atoms_near_the_least": 13, "near_means_within_angstrom": 0.35}, "V–La": {"least_angstrom": 2.9, "mean_angstrom": 3.12, "film_atoms": 13, "film_atoms_near_the_least": 11, "near_means_within_angstrom": 0.35}}, "in_the_top_angstrom_of_a_cell_of_the_bare_face": "1 O and 1 La", "area_angstrom2": 80.2, "film_principal_strains": [0.0268, -0.0405], "angle_as_laid_between_film_shortest_in_plane_bond_and_face_shortest_repeat_degrees": 12.2, "k_mesh": [3, 3, 1], "electron_barrier_with_HSE06_edges_eV": 1.0, "ceramic_HSE06_gap_on_its_mesh_eV": 5.29, "barrier_range_over_the_middle_atoms_eV": 0.43, "barrier_definition": "The bulk's HSE06 conduction edge, lined up on the electrostatic potential at the slab's middle atoms, less the slab's r²SCAN+rVV10 Fermi level. The range is the span of those atoms' line-ups. That span is between single sites of a thin, relaxed slab, and isn't the mean's error. In 173 test designs the innermost atoms alone moved the mean by at most about 0.25 eV.", "bulk_HSE06_and_r2SCAN_edges_seconds_on_16_CPUs": 53, "structure_relaxed_by_PET_MAD": {"cell_angstrom": [[-7.857, 0.0, 0.0], [1.964, -10.207, 0.0], [0.0, 0.0, 29.851]], "elements": ["O", "O", "O", "O", "O", "O", "La", "La", "La", "La", "La", "La", "O", "O", "O", "O", "O", "O", "La", "La", "La", "La", "La", "La", "O", "O", "O", "O", "O", "O", "O", "O", "O", "O", "O", "O", "La", "La", "La", "La", "La", "La", "O", "O", "O", "O", "O", "O", "La", "La", "La", "La", "La", "La", "O", "O", "O", "O", "O", "O", "V", "V", "V", "V", "V", "V", "V", "V", "V", "V", "V", "V", "V", "V", "V", "V", "V", "V", "V", "V", "V", "V", "V", "V", "V", "V", "V", "V", "V", "V", "V", "V", "V", "V", "V", "V", "V", "V", "V", "V", "V", "V", "V", "V", "V", "V", "V", "V", "V", "V", "V", "V"], "positions_angstrom": [[-3.923, -4.532, 5.5], [-5.888, -1.13, 5.5], [0.006, -4.532, 5.5], [-1.959, -1.13, 5.5], [-1.959, -7.935, 5.5], [-5.888, -7.935, 5.5], [-1.947, -5.658, 6.103], [-3.911, -2.256, 6.103], [-5.876, -5.658, 6.103], [0.018, -2.256, 6.103], [0.018, -9.06, 6.103], [-3.911, -9.06, 6.103], [-3.948, -6.819, 7.606], [-5.912, -3.417, 7.606], [-0.019, -6.819, 7.606], [-1.983, -3.417, 7.606], [-3.948, -0.014, 7.606], [-0.019, -0.014, 7.606], [-3.925, -4.534, 9.084], [-5.889, -1.131, 9.084], [0.004, -4.534, 9.084], [-1.96, -1.131, 9.084], [-1.96, -7.936, 9.084], [-5.889, -7.936, 9.084], [-1.964, -5.67, 9.743], [-3.929, -2.268, 9.743], [-5.893, -5.67, 9.743], [-0.0, -2.268, 9.743], [-0.0, -9.073, 9.743], [-3.929, -9.073, 9.743], [-3.924, -4.543, 11.602], [-5.905, -1.138, 11.545], [0.006, -4.531, 11.587], [-1.956, -1.115, 11.595], [-1.961, -7.924, 11.612], [-5.898, -7.972, 11.564], [-1.952, -5.644, 12.164], [-3.937, -2.256, 12.16], [-5.892, -5.711, 12.166], [0.008, -2.263, 12.149], [-0.005, -9.064, 12.157], [-3.926, -9.09, 12.151], [-4.065, -6.812, 13.87], [-5.888, -3.3, 13.905], [0.13, -6.782, 13.801], [-1.989, -3.357, 13.84], [-2.104, -10.326, 13.806], [2.049, -10.26, 13.889], [-3.907, -4.537, 15.165], [-5.862, -1.088, 15.16], [0.068, -4.509, 15.202], [-1.893, -1.198, 15.133], [-1.991, -7.892, 15.164], [-5.979, -8.011, 15.173], [-1.896, -5.625, 15.723], [-4.322, -2.57, 16.598], [-6.201, -6.0, 16.599], [0.132, -2.155, 16.494], [-0.125, -9.162, 15.699], [-3.826, -8.653, 16.697], [-7.456, -7.006, 17.971], [-8.121, -9.332, 17.623], [-8.11, -0.752, 17.988], [-8.819, -3.1, 17.923], [-9.706, -5.504, 17.645], [-10.378, -7.84, 18.106], [-11.07, -10.179, 18.073], [-11.099, -1.558, 17.905], [-11.699, -3.964, 18.112], [-12.568, -6.18, 17.944], [-5.257, -8.759, 18.061], [-13.883, -2.422, 17.838], [-6.74, -4.707, 18.116], [-6.06, -6.674, 20.069], [-6.848, -9.038, 20.071], [-6.668, -0.411, 20.086], [-7.451, -2.742, 20.069], [-8.225, -5.101, 20.071], [-8.911, -7.446, 20.069], [-9.668, -9.793, 20.061], [-9.553, -1.173, 20.041], [-10.288, -3.514, 20.074], [-11.044, -5.88, 20.082], [-11.815, -8.243, 20.112], [-12.395, -1.947, 20.06], [-13.186, -4.305, 20.11], [-7.514, -7.061, 22.247], [-8.269, -9.417, 22.247], [-8.118, -0.78, 22.247], [-8.874, -3.136, 22.247], [-9.629, -5.491, 22.247], [-10.385, -7.846, 22.247], [-11.14, -10.202, 22.247], [-10.989, -1.565, 22.247], [-11.745, -3.921, 22.247], [-12.5, -6.276, 22.247], [-5.398, -8.632, 22.247], [-13.86, -2.35, 22.247], [-6.758, -4.706, 22.247], [-6.078, -6.669, 24.351], [-6.834, -9.024, 24.351], [-6.683, -0.388, 24.351], [-7.438, -2.743, 24.351], [-8.194, -5.098, 24.351], [-8.949, -7.454, 24.351], [-9.705, -9.809, 24.351], [-9.554, -1.173, 24.351], [-10.309, -3.528, 24.351], [-11.065, -5.884, 24.351], [-11.82, -8.239, 24.351], [-12.425, -1.958, 24.351], [-13.18, -4.313, 24.351]]}, "structure_relaxed_by_DFT": {"cell_angstrom": [[-7.857, 0.0, 0.0], [1.964, -10.207, 0.0], [0.0, 0.0, 29.851]], "elements": ["O", "O", "O", "O", "O", "O", "La", "La", "La", "La", "La", "La", "O", "O", "O", "O", "O", "O", "La", "La", "La", "La", "La", "La", "O", "O", "O", "O", "O", "O", "O", "O", "O", "O", "O", "O", "La", "La", "La", "La", "La", "La", "O", "O", "O", "O", "O", "O", "La", "La", "La", "La", "La", "La", "O", "O", "O", "O", "O", "O", "V", "V", "V", "V", "V", "V", "V", "V", "V", "V", "V", "V", "V", "V", "V", "V", "V", "V", "V", "V", "V", "V", "V", "V", "V", "V", "V", "V", "V", "V", "V", "V", "V", "V", "V", "V", "V", "V", "V", "V", "V", "V", "V", "V", "V", "V", "V", "V", "V", "V", "V", "V"], "positions_angstrom": [[-3.923, -4.532, 5.5], [-5.888, -1.13, 5.5], [0.006, -4.532, 5.5], [-1.959, -1.13, 5.5], [-1.959, -7.935, 5.5], [-5.888, -7.935, 5.5], [-1.947, -5.658, 6.103], [-3.911, -2.256, 6.103], [-5.876, -5.658, 6.103], [0.018, -2.256, 6.103], [0.018, -9.06, 6.103], [-3.911, -9.06, 6.103], [-3.948, -6.819, 7.606], [-5.912, -3.417, 7.606], [-0.019, -6.819, 7.606], [-1.983, -3.417, 7.606], [-3.948, -0.014, 7.606], [-0.019, -0.014, 7.606], [-3.925, -4.534, 9.084], [-5.889, -1.131, 9.084], [0.004, -4.534, 9.084], [-1.96, -1.131, 9.084], [-1.96, -7.936, 9.084], [-5.889, -7.936, 9.084], [-1.964, -5.67, 9.743], [-3.929, -2.268, 9.743], [-5.893, -5.67, 9.743], [0.0, -2.268, 9.743], [0.0, -9.073, 9.743], [-3.929, -9.073, 9.743], [-3.92, -4.544, 11.557], [-5.906, -1.141, 11.493], [-0.006, -4.521, 11.549], [-1.963, -1.105, 11.547], [-1.963, -7.923, 11.581], [-5.912, -7.974, 11.524], [-1.95, -5.643, 12.215], [-3.938, -2.258, 12.186], [-5.9, -5.715, 12.18], [0.0, -2.25, 12.172], [-0.016, -9.059, 12.202], [-3.937, -9.096, 12.169], [-4.077, -6.831, 13.743], [-5.88, -3.282, 13.806], [0.109, -6.776, 13.66], [-1.977, -3.315, 13.747], [-2.123, -10.299, 13.7], [2.076, -10.272, 13.779], [-3.978, -4.574, 15.156], [-5.873, -1.111, 15.159], [0.055, -4.485, 15.147], [-1.93, -1.208, 15.152], [-2.023, -7.917, 15.113], [-5.95, -8.008, 15.162], [-1.906, -5.641, 15.583], [-4.27, -2.502, 16.538], [-6.15, -5.951, 16.445], [0.143, -2.196, 16.432], [-0.117, -9.118, 15.582], [-3.958, -8.299, 16.702], [-7.411, -7.036, 17.907], [-8.14, -9.316, 17.565], [-8.074, -0.815, 17.891], [-8.796, -3.15, 17.893], [-9.677, -5.496, 17.56], [-10.403, -7.776, 18.058], [-11.063, -10.102, 17.959], [-11.024, -1.487, 17.896], [-11.641, -3.927, 17.974], [-12.499, -6.243, 17.852], [-5.354, -8.764, 18.056], [-13.808, -2.421, 17.823], [-6.665, -4.741, 17.971], [-6.042, -6.681, 20.011], [-6.839, -9.059, 20.014], [-6.639, -0.422, 20.019], [-7.413, -2.768, 20.008], [-8.169, -5.103, 19.995], [-8.887, -7.446, 20.011], [-9.673, -9.804, 19.974], [-9.52, -1.198, 19.999], [-10.257, -3.53, 20.013], [-11.033, -5.872, 19.988], [-11.799, -8.242, 20.087], [-12.375, -1.966, 20.003], [-13.14, -4.304, 20.031], [-7.483, -7.075, 22.119], [-8.238, -9.43, 22.119], [-8.087, -0.793, 22.119], [-8.843, -3.149, 22.119], [-9.598, -5.504, 22.119], [-10.354, -7.86, 22.119], [-11.109, -10.215, 22.119], [-10.958, -1.578, 22.119], [-11.714, -3.934, 22.119], [-12.469, -6.289, 22.119], [-5.368, -8.645, 22.119], [-13.829, -2.364, 22.119], [-6.727, -4.719, 22.119], [-6.047, -6.682, 24.223], [-6.803, -9.037, 24.223], [-6.652, -0.401, 24.223], [-7.407, -2.756, 24.223], [-8.163, -5.112, 24.223], [-8.918, -7.467, 24.223], [-9.674, -9.822, 24.223], [-9.523, -1.186, 24.223], [-10.278, -3.541, 24.223], [-11.034, -5.897, 24.223], [-11.789, -8.252, 24.223], [-12.394, -1.971, 24.223], [-13.149, -4.326, 24.223]]}, "notes_on_the_results": {"warnings": ["The ceramic's top, from which the height is taken, is at its highest O, and 0.93 Å above the bare face's. Of the atoms in its outer 1 Å, 4 of 6 O have risen by 0.66 to 0.93 Å and 2 of 6 O have sunk by 0.19 Å. The rest have kept their heights within 0.1 Å."]}, "run_times": ["search of a film's placings with PET-MAD (112 atoms): 94 s on 16 vCPUs (AMD EPYC).", "r²SCAN+rVV10 relaxation of a slab, 5 runs (52 to 112 atoms): 25 to 669 s each on 16 vCPUs (AMD EPYC).", "r²SCAN+rVV10 levels of a slab (112 atoms): 126 s on 16 vCPUs (Intel Xeon)."]}